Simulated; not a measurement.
{"formula": "In3AlAs4", "space_group": "P-43m", "property": "surface energy and band edges", "of": {"face": "(2 1 0)", "termination": "half a plane of In, with As at 0.58 Å beneath it as cut"}, "method": {"name": "r²SCAN+rVV10 on a slab, with HSE06 for the band edges that are marked so", "program": "dft", "known_error": "In our tests on ten faces, ionisation energies were on average 0.4 eV off in HSE06 and 0.8 in r²SCAN, and up to 1.1 and 1.7 too low (MgO), and seven faces' affinities 0.3 and 0.4 eV off on average, and up to 0.9 and 1.2; the surface energy is untested."}, "notes": ["The cut leaves half of one plane on each side, and a face that ends in a whole plane can have very different values.", "The cut breaks 7.5 In–As (2.63 Å) and 2.5 Al–As (2.47 Å) bonds per nm², for the two new faces together.", "The slab is bare and stoichiometric. A learned potential (PET-OMat) chose its cut and starting positions, from which r²SCAN+rVV10 relaxed it, with its middle held. A reconstruction may have been missed."], "caution": "Some of these results are doubtful; see the notes after them.", "structure": {"cell": {"a": 5.972}, "sites": [["In", "3c", 0, 0.5, 0.5], ["Al", "1a", 0, 0, 0], ["As", "4e", 0.2391, 0.2391, 0.2391]], "relaxed_in": "r²SCAN+rVV10", "starting_structure": "an ordered model of a disordered alloy, made by putting other elements into a structure from the Materials Project or the Crystallography Open Database and relaxing it with the learned potential PET-OMat", "slab": {"atoms": 96, "thickness_A": 16.0, "surface_cell": {"a": 11.94, "b": 13.35, "gamma": 90.0}}}, "values": {"surface_energy_J_per_m2": 1.01, "ionisation_energy_eV": 5.24, "electron_affinity_eV": 4.49, "ionisation_energy_hse06_eV": 5.36, "electron_affinity_hse06_eV": 4.33, "gap_at_face_eV": 0.75, "tensile_surface_stress_averaged_over_directions_N_per_m": 1.1, "outer_atoms_move_out_from_slab_middle_A": {"In": {"least": -1.09, "greatest": -0.67}}}, "ground_state": {"method": "r²SCAN+rVV10", "program": "dft", "energy_above_hull_meV_per_atom": 8, "magnetic_order": "none"}, "notes_on_the_results": {"notes": ["Relaxing forms new As–As bonds of 2.52 Å.", "It moves In atoms by up to 2.6 Å, so the values are of a face that has rearranged, and may no longer end as it was cut.", "Another cut of this face gives 0.97 J/m², as the mean of its two sides.", "Another cut of this face gives 1.03 J/m², as the mean of its two sides.", "The remaining notes are on the crystal's structure and ground state.", "At its size, the gap in r²SCAN+rVV10 is typically 20 to 40% too narrow, by our tests, and can be under half the real one."]}, "run_times": {"this_property": ["The learned potential PET-OMat, first guess at the structure, which DFT may not use (8 atoms): 8 s on 4 vCPUs (Intel Xeon).", "The learned potential PET-OMat, screening and relaxations of candidate slabs, 4 runs (at most 128 atoms): from 69 s (1 face) to 5.0 min (9 faces) on 16 vCPUs (AMD EPYC), summing to 9.0 min.", "r²SCAN+rVV10 single point, 22 runs: from 14 s (24 atoms, 25 k-points, cell with vacuum) to 7.8 min (96 atoms, 25 k-points, cell with vacuum) on 16 vCPUs (AMD EPYC), summing to 38 min.", "r²SCAN+rVV10 single point, 8 runs: from 10 s (8 atoms, 150 k-points) to 67 s (8 atoms, 931 k-points) on 4 vCPUs (AMD EPYC), summing to 3.9 min.", "r²SCAN+rVV10 relaxation in a fixed cell, 11 runs (cell with vacuum): from 12 s (32 atoms, 16 k-points, 2 steps) to 6.0 min (64 atoms, 4 k-points, 21 steps) on 16 vCPUs (AMD EPYC), summing to 24 min.", "r²SCAN+rVV10 single point with band energies, 5 runs (cell with vacuum): from 29 s (32 atoms, 25 k-points, bands at 20 k-points) to 9.6 min (96 atoms, 25 k-points, bands at 14 k-points) on 16 vCPUs (AMD EPYC), summing to 19 min.", "r²SCAN+rVV10 single point with band energies (8 atoms, 5×5×5 k-mesh, bands at 1 k-point): 7 s on 4 vCPUs (AMD EPYC).", "HSE06 single point (8 atoms, 5×5×5 k-mesh): 11 s on 16 vCPUs (AMD EPYC).", "HSE06 single point, 3 runs (cell with vacuum): from 4.6 min (24 atoms, 9 k-points) to 12 min (32 atoms, 6 k-points) on 16 vCPUs (AMD EPYC), summing to 23 min.", "HSE06 single point, 2 runs (64 atoms, 4 k-points, cell with vacuum): 66 min to 3.2 h each on 32 vCPUs.", "Together these used 169 vCPU-hours.", "These runs were for 6 cuts of its faces together."]}}